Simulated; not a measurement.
{"formula": "Ti8C2N", "space_group": "C2/m", "property": "relaxed structure and formation energy", "method": {"name": "r²SCAN", "program": "dft", "known_error": "On alloys and other crystals with few anions or none in our tests, it missed measured formation enthalpies by 0.05 eV per atom and volumes by 1.5% on average. Its competing phases and elements may have used any of our builds. Put on one zero, their energies agreed within 0.13 meV per atom in nine of ten, but about one magnetic run in fifty ended in another state."}, "notes": ["A learned potential took the relaxation's first steps, and DFT finished it. No distortion of lower symmetry was looked for, except any that an order of spins or orbitals brings, so the crystal may be unstable against one.", "The hull is built from a list of measured and predicted phases of these elements, in the same method. Most of those were relaxed by a learned potential and then loosely by DFT, which in a few left the potential's cell as it was.", "In our tests the cohesive energies of 22 transition metals missed by 0.4 eV per atom on average, and a compound carries its elements' errors in proportion.", "The states at the Fermi level are averaged over about 0.1 eV.", "A label such as Ti1 counts that element's sites, in the structure's order.", "The formation energy is relative to ω-Ti (lower in r²SCAN than its usual form), graphite and N₂ molecules.", "Our list of phases has no other structure of this formula, so none was compared."], "structure": {"cell": {"a": 9.5, "b": 7.082, "c": 4.535, "beta": 90.68}, "sites": [["Ti", "4i", 0.1735, 0, 0.7388], ["Ti", "4i", 0.3913, 0, 0.2493], ["Ti", "8j", 0.1049, 0.2066, 0.2402], ["C", "4i", 0.3876, 0, 0.748], ["N", "2a", 0, 0, 0]], "relaxed_in": "r²SCAN", "before_relaxation": {"source": "a calculated one from the Alexandria database", "space_group": "C2/m", "cell": {"a": 9.529, "b": 7.118, "c": 4.535, "beta": 90.79}, "sites": [["Ti", "4i", 0.1724, 0, 0.7371], ["Ti", "4i", 0.3915, 0, 0.2481], ["Ti", "8j", 0.1052, 0.2073, 0.2395], ["C", "4i", 0.3872, 0, 0.747], ["N", "2a", 0, 0, 0]]}}, "values": {"formation_energy_eV_per_atom": -0.718, "energy_above_hull_meV_per_atom": 93, "cohesive_energy_eV_per_atom": 5.94, "band_gap_eV": 0.0, "states_at_fermi_level_per_eV_per_atom": 0.66, "unenhanced_sommerfeld_coefficient_mJ_per_K2_per_mol_of_atoms": 1.55, "density_g_per_cm3": 4.58, "volume_Å3_per_atom": 13.87, "magnetic_order": "none", "dimensions_of_bonding": 3, "is_polar": false, "nearest_neighbours_Å": {"Ti–C": 2.03, "Ti–N": 2.04}, "neighbours": {"Ti1": "1 C at 2.03 Å, 1 N at 2.04 Å (C–Ti–N 143°) and 10 Ti at 2.76 to 3.09 Å", "Ti2": "3 C (1 at 2.10, 1 at 2.26 and 1 at 2.27 Å) and 12 Ti at 2.91 to 3.11 Å", "Ti3": "1 N at 2.07 Å, 1 C at 2.08 Å (N–Ti–C 137°) and 11 Ti at 2.76 to 3.11 Å", "C": "6 Ti at 2.03 to 2.27 Å [CTi₆ octahedron, uneven bonds]", "N": "6 Ti (2 at 2.04 and 4 at 2.07 Å) [NTi₆ octahedron, angles 85 to 95°]"}, "lowest_mixture_of_other_formulas": [{"formula": "Ti6CN2", "space_group": "P4_2/mnm", "share_of_atoms": 0.409, "formation_energy_eV_per_atom": -1.229, "structure_is_from": "Alexandria"}, {"formula": "Ti3C2", "space_group": "Fddd", "share_of_atoms": 0.341, "formation_energy_eV_per_atom": -0.903, "structure_is_from": "Alexandria"}, {"formula": "Ti", "share_of_atoms": 0.25}], "energy_above_that_mixture_meV_per_atom": 93}, "notes_on_the_results": {"notes": ["Through their 1 C and 1 N, Ti1 and Ti3 each share corners with 10 Ti (Ti–N/C–Ti 85 to 180°). Through its 3 C, Ti2 shares edges with 2 Ti, and corners with 11 Ti (Ti–C–Ti 88 to 179°).", "No lower state came from starting with parallel or opposed spins."]}, "run_times": {"relaxation_and_ground_state": ["The learned potential PET-MAD, first guess at the structure, which DFT may not use (11 atoms): 8 s on 4 vCPUs (Intel Xeon).", "r²SCAN single point, 3 runs (11 atoms): from 11 s (216 k-points, light settings) to 17 s (72 k-points, spin-polarised) on 4 vCPUs (AMD EPYC), summing to 40 s.", "r²SCAN single point, 9 runs: from 9 s to 26 s (both of those: 11 atoms, 200 k-points, spin-polarised, light settings) on 16 vCPUs (AMD EPYC), summing to 2.2 min.", "r²SCAN relaxation (11 atoms, 240 k-points, 6 steps): 11 s on 16 vCPUs (AMD EPYC).", "r²SCAN single point with band energies (11 atoms, 288 k-points, bands at 418 k-points): 17 s on 16 vCPUs (AMD EPYC).", "Together these used 47 vCPU-minutes."]}}